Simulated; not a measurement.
{"formula": "SrNb2O6", "space_group": "P-31m", "property": "Raman spectrum", "method": {"name": "harmonic modes at Γ, from force constants, Born charges and Raman tensors by perturbation theory in r²SCAN, with Placzek's formula for a powder's areas at 532 nm and 300 K, off resonance", "program": "The DFT code, with our own scripts for the modes, their symmetries and their areas", "known_error": "In our tests on 40 insulators, half of 110 measured Raman lines were met within 1.4%, and nine in ten within 7%; none of those crystals had an imaginary mode at Γ."}, "notes": ["Strongest means of largest area. Widths aren't calculated, and a narrow line may stand taller.", "Only a few kinds of bond are examined in naming a mode's motion, so it may also stretch others.", "The remaining notes are on the crystal's structure and ground state.", "In a wide-gap oxide of Ti, V, Nb, Ta, Mo or W, the gap in r²SCAN is typically 0 to 15% below the measured edge of absorption, by our tests."], "caution": "Some of these results are doubtful; see the notes after them.", "values": {"lines_allowed_by_symmetry": 6, "strongest_line_cm-1": null, "strongest_line_percent_of_area": null, "strongest_line_efficiency_1e-9_per_cm_per_sr": null, "total_efficiency_1e-9_per_cm_per_sr": null, "lines": [{"frequency_cm-1": 187, "symmetry": "Eg", "area_percent_of_strongest": null, "kinetic_energy_and_motion": "O 99%"}, {"frequency_cm-1": 261, "symmetry": "A1g", "area_percent_of_strongest": null, "kinetic_energy_and_motion": "O 100%"}, {"frequency_cm-1": 325, "symmetry": "Eg", "area_percent_of_strongest": null, "kinetic_energy_and_motion": "Nb 91%"}, {"frequency_cm-1": 500, "symmetry": "Eg", "area_percent_of_strongest": null, "kinetic_energy_and_motion": "O 99%; stretches Nb–O"}, {"frequency_cm-1": 638, "symmetry": "Eg", "area_percent_of_strongest": null, "kinetic_energy_and_motion": "O 93%; stretches Nb–O"}, {"frequency_cm-1": 702, "symmetry": "A1g", "area_percent_of_strongest": null, "kinetic_energy_and_motion": "O 100%; stretches Nb–O"}], "optical_modes_by_where_symmetry_allows_them": {"Raman": "2A1g + 4Eg", "infrared": "3A2u + 4Eu", "neither Raman nor infrared": "A1u + 2A2g"}, "mean_electronic_permittivity": 4.13}, "structure": {"cell": {"a": 5.314, "c": 5.299}, "sites": [["Sr", "1a", 0, 0, 0], ["Nb", "2d", "1/3", "2/3", 0.5], ["O", "6k", 0.3817, 0, 0.293]], "relaxed_in": "r²SCAN", "starting_structure": "a calculated one from the Alexandria database"}, "ground_state": {"method": "r²SCAN", "program": "dft", "energy_above_hull_meV_per_atom": 34, "magnetic_order": "none"}, "notes_on_the_results": {"notes": ["By the unsettled areas, the line of largest area, at 702 cm⁻¹ and of symmetry A1g, has an efficiency of 271 × 10⁻⁹ per cm and steradian, and 31% of the area of all the lines. Together, they have 874 × 10⁻⁹ per cm and steradian.", "No strongest line or area counts as a value, since the structure is unstable as calculated.", "In the vibration at 702 cm⁻¹, with the largest move of an atom taken as 0.1 Å, the first-order changes of length include +0.06 Å for Nb–O (1.99 Å long) and −0.09 Å for Sr–O (2.55 Å long).", "An imaginary frequency means that in r²SCAN the crystal would distort along that vibration. Moving the atoms along the vibration at 104i cm⁻¹ would lower the space group to P-3.", "An imaginary mode, A2g at 104i cm⁻¹, isn't Raman-active, and so isn't among the lines.", "Its harmonic spectrum, by frozen waves, has a mode of 104i cm⁻¹ at Γ, so the crystal may distort at 0 K, and all of this is for the undistorted structure.", "The remaining notes are on the crystal's structure and ground state.", "The crystal lies 34 meV per atom above another structure of this formula, a measured one (COD 1530911) in space group P2_1/c."]}, "run_times": {"this_property": ["r²SCAN DFPT Γ-point phonons, permittivity and Born charges with their ground state (9 atoms, 81 k-points, further k-points of its own for the field's response): 15 s on 16 vCPUs (AMD EPYC).", "r²SCAN DFPT Raman tensors and χ⁽²⁾ with their ground state (9 atoms, 3×3×3 k-mesh, 4×4×4 k-mesh for the density and further k-points of its own for the field's response): 22 s on 16 vCPUs (Intel Xeon).", "Together these used 9.9 vCPU-minutes."]}}